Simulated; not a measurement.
{"formula": "MoO(P2O7)", "space_group": "P2_1/c", "property": "orbital make-up of the electronic states", "method": {"name": "r²SCAN, with Löwdin's projections of the states", "program": "our DFT code", "known_error": "In our tests on 61 crystals, our DFT code and VASP agreed within 0.05 eV on a centre and 1 point on a share nine times in ten, but another choice of orbitals often changes a share by 10 to 60% of itself, and typically moves a centre by 0.1 eV, or by 0.3 for an early metal's d and 0.7 for a metal's p."}, "notes": ["Our DFT code projects the states on free atoms' orbitals, made orthogonal by Löwdin's method, and our own script averages over energy, so counts and shares are approximate.", "A shell's centre is the mean energy of the middle 80% of its filled states, over all its element's atoms, and its marks are the means around their 10% and 90% points. Its count includes its share of the bonds, so a formally empty shell has one too.", "What a shell has below the lowest energy that is counted, as in the 2s bands of N, O and F, is left out, so its count can be short.", "Energies are from the valence-band top, and states are counted down to −12 eV. A shell may have gaps between its marks, so its centre is a mean and needn't be a level. Weight in a distant band can pull a mark far out, and the centre too.", "The shares of the highest filled and the lowest empty state are means over any states that are degenerate with them. Those within 0.3 eV can differ, since a flatter band nearby can outweigh that state.", "The rest of the states lies in shells that aren't named, such as most elements' outer s, or in no orbital, as between the atoms. Most metals' empty p shells aren't projected on, so their neighbours' counts and shares take in part of that weight.", "The remaining notes are on the crystal's structure and ground state.", "The gap in r²SCAN is typically 20 to 30% too narrow, by our tests."], "values": {"filled_shells": {"Mo 4d": {"electrons_per_atom": 3.4, "centre_eV": -4.75, "lower_mark_eV": -7.8, "upper_mark_eV": -2.5}, "P 3p": {"electrons_per_atom": 1.1, "centre_eV": -5.41, "lower_mark_eV": -9.0, "upper_mark_eV": -1.5}, "O 2p": {"electrons_per_atom": 4.9, "centre_eV": -3.04, "lower_mark_eV": -7.0, "upper_mark_eV": -0.5}}, "shares_within_0.3_eV_of_the_valence_band_top_percent": {"O 2p": 93, "P 3p": 3, "Mo 4d": 1, "the rest": 3}, "shares_within_0.3_eV_of_the_conduction_band_bottom_percent": {"Mo 4d": 63, "O 2p": 30, "P 3p": 2, "the rest": 4}, "shares_of_the_highest_filled_state_percent": {"O 2p": 95, "P 3p": 2, "Mo 4d": 1, "the rest": 2}, "shares_of_the_lowest_empty_state_percent": {"Mo 4d": 65, "O 2p": 27, "P 3p": 3, "the rest": 5}}, "structure": {"cell": {"a": 4.84, "b": 12.853, "c": 10.963, "beta": 110.41}, "sites": [["Mo", "4e", 0.0961, 0.0639, 0.2827], ["P", "4e", 0.3187, 0.0945, 0.6173], ["P", "4e", 0.3879, 0.7401, 0.2046], ["O", "4e", 0.1071, 0.0458, 0.1355], ["O", "4e", 0.1068, 0.0968, 0.4811], ["O", "4e", 0.1968, 0.0394, 0.7135], ["O", "4e", 0.1998, 0.6691, 0.2625], ["O", "4e", 0.2245, 0.682, 0.6111], ["O", "4e", 0.4157, 0.1638, 0.3392], ["O", "4e", 0.3782, 0.2112, 0.6642], ["O", "4e", 0.3843, 0.5454, 0.87]], "relaxed_in": "r²SCAN", "starting_structure": "a calculated one from the Materials Project"}, "ground_state": {"method": "r²SCAN", "program": "our DFT code", "energy_above_hull_meV_per_atom": 23, "magnetic_order": "none"}, "notes_on_the_results": {"notes": ["The remaining notes are on the crystal's structure and ground state.", "The crystal lies 23 meV per atom above another structure of this formula, one from the Materials Project in space group P2_12_12."]}, "run_times": {"this_property": ["Our DFT code, r²SCAN single point with density of states (44 atoms, 45 k-points, 360-point k-mesh for the density of states): 3.1 min on 16 vCPUs (Intel Xeon)."]}}